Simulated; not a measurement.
{"molecule": "CH2=NH", "what": "The cross section and rate for the ionisation of methanimine by electrons, with its polarisability, in the gas", "formula": "CH3N", "smiles": "C=N", "about": "Each species is calculated as one molecule in vacuum, in its lowest form found. Molecules are chosen to fill series, and some have never been made.", "series": ["The ions of the imines X=NH, in the gas", "The ions of CNHₙ, in the gas"], "method": {"structure": "The lowest form found of the neutral, a singlet, from starts that the learned potential OrbMol-v2 proposed. It was relaxed in ωB97X-D3(BJ), in PySCF.", "cross_section": "The binary-encounter-Bethe (BEB) model of Kim and Rudd (Phys. Rev. A 50, 3954), a formula with no fitted constant, on the binding and kinetic energies of Hartree–Fock orbitals from PySCF 2.15.1. Those are in def2-TZVP. The level with the largest share (99%) of the orbital that ωB97X-D3(BJ)'s ion lacks is moved to ωB97M-V's vertical ionisation energy, as is any that lies above that, and the others keep Hartree–Fock's energies, which are often too deep. The rates depend strongly on those levels, so they're rougher than the peak. It's the total over all the ions that a collision gives, but leaves out excitation followed by autoionisation. Orbitals of like energies are listed together.", "on_G₀W₀'s_levels": "The same sum, on ωB97X-D3(BJ)'s orbitals in that basis, with their binding energies from PySCF's G₀W₀ (density-fitted, by analytic continuation), and with no level moved. Each estimates a band of the photoelectron spectrum, without spin–orbit coupling, though beyond about 20 eV a real band often breaks up into satellites. Levels that DFT puts deeper than 40 eV only keep DFT's energies, and are marked so. A level's make-up is Löwdin's, in the free atoms' orbitals.", "dipole_and_polarisability": "ωB97M-V without its VV10 term, in PySCF, with all electrons in x2c-TZVPPall and diffuse functions. The polarisability is the electronic part alone, from the dipole in small static fields."}, "checks_against_measurements": ["On 13 measured peak cross sections of main-group molecules (etchants, CO2 and halides of Si, Ga, Ge and Sn), BEB on Hartree–Fock's levels is off by a mean of 1.54 Å² (20.6%), and it misses the limits that were set beforehand (20% in values, 50% in their differences, and 85% of those with the right sign). Its mean signed error is -9.8%, and its largest is 3.71 Å². Its differences between related molecules are 38% off, and 10 of the 11 that are clearly not zero have the right sign. On those 13, BEB on G₀W₀'s levels is off by 22.7%, and misses the limits too. On 7 more (alcohols, oxides of nitrogen and C2H2), which are too few to judge, the two are off by 12.5% and 20.6%, or 16.1% and 19.5% with a rough value for SiMe4.", "The rates, and the cross sections away from the peak, aren't checked.", "On 240 measured photoelectron bands up to 20 eV, of 50 small closed-shell molecules with no metal (matched in order), G₀W₀ is off by a mean of 0.24 eV (1.6%) and at most 1.0 eV, which passes the limit of 3% that was set beforehand. On 58 measured first bands of closed shells, many with heavy atoms, G₀W₀ is off by a mean of 0.15 eV (1.3%) and at most 0.5 eV, which passes the limit of 3% that was set beforehand. Radicals' aren't checked.", "On 16 measured polarisabilities (of hydrides, halides, three metallocenes and OsO4), ωB97M-V is off by a mean of 0.31 Å³ (3.6%), which passes the limit of 6% that was set beforehand, as do its trends. Its mean signed error is -2.2%, and its largest is 0.93 Å³. Its differences between related molecules are 11% off, and 23 of the 23 that are clearly not zero have the right sign."], "vertical_ionisation_energy_eV": {"ωB97M-V": 10.67, "PBE0-D3(BJ)": 10.55, "r²SCAN-D4": 10.45, "B2GP-PLYP-D3(BJ)": 10.68, "CCSD(T)": 10.71}, "Hartree–Fock_orbitals_[binding_eV,kinetic_eV,electrons]": [[11.7, 43.0, 2, "moved to the ionisation energy"], [12.3, 34.2, 2], [16.5, 37.2, 2], [18.7, 33.6, 2], [22.9, 38.9, 2], [33.0, 53.1, 2], [307.0, 435.9, 2], [423.5, 602.0, 2]], "BEB_cross_section_Å²": {"12 eV": 0.127, "15 eV": 0.622, "20 eV": 1.51, "30 eV": 2.99, "50 eV": 4.33, "70 eV": 4.67, "100 eV": 4.61, "200 eV": 3.73, "500 eV": 2.22, "1000 eV": 1.35}, "its_peak": {"eV": 79, "Å²": 4.69}, "BEB_rate_coefficient_for_Maxwellian_electrons_m³_per_s": {"kT = 2 eV": {"value": 8.9e-17, "with_the_methods'_highest_and_lowest_ionisation_energies": [8.8e-17, 9.8e-17]}, "kT = 3 eV": {"value": 7.9e-16, "with_the_methods'_highest_and_lowest_ionisation_energies": [7.8e-16, 8.5e-16]}, "kT = 5 eV": {"value": 5.5e-15, "with_the_methods'_highest_and_lowest_ionisation_energies": [5.5e-15, 5.7e-15]}, "kT = 10 eV": {"value": 3e-14, "with_the_methods'_highest_and_lowest_ionisation_energies": [3e-14, 3.1e-14]}}, "on_G₀W₀'s_levels": {"G₀W₀_levels_[binding_eV,kinetic_eV,electrons,make-up]": [[10.9, 44.5, 2, "65% N 2p"], [12.5, 36.4, 2, "55% N 2p, 43% C 2p"], [15.5, 37.2, 2, "37% C 2p, 29% H 1s"], [17.5, 34.2, 2, "39% C 2p, 29% N 2p"], [21.0, 39.7, 2, "33% H 1s, 26% C 2s"], [28.8, 54.0, 2, "46% N 2s, 22% C 2s"], [280.8, 435.4, 2, "99% C 1s", "DFT's"], [392.1, 601.4, 2, "100% N 1s", "DFT's"]], "BEB_cross_section_Å²": {"12 eV": 0.102, "15 eV": 0.552, "20 eV": 1.51, "30 eV": 3.09, "50 eV": 4.49, "70 eV": 4.85, "100 eV": 4.79, "200 eV": 3.87, "500 eV": 2.3, "1000 eV": 1.4}, "its_peak": {"eV": 79, "Å²": 4.87}, "BEB_rate_coefficient_for_Maxwellian_electrons_m³_per_s": {"kT = 2 eV": 7.9e-17, "kT = 3 eV": 7.5e-16, "kT = 5 eV": 5.4e-15, "kT = 10 eV": 3.1e-14}, "agreement": "Its first level, at 10.85 eV, is 2% above ωB97M-V's vertical ionisation energy. Its peak is 4% above that on Hartree–Fock's levels, and its rate at kT = 3 eV is 6% below theirs."}, "in_ωB97M-V": {"dipole_moment_D": 2.05, "mean_polarisability_Å³": 3.39}, "atoms_in_ωB97X-D3(BJ)_Å": "C 0.000 0.000 0.000; N 0.913 -0.647 -0.586; H -0.489 -0.446 0.868; H -0.348 0.995 -0.300; H 1.282 -0.117 -1.377", "run_times": ["ωB97X-D3(BJ) relaxations of a neutral species, with its vibrations, and its single points in four functionals and with spin–orbit coupling, and its ions at that structure, its Hartree–Fock orbitals and its dipole in small fields, in PySCF (5 atoms): 54 s on 4 vCPUs (AMD EPYC).", "ωB97X-D3(BJ) single points of a neutral and its cation, with the neutral's Hartree–Fock orbitals and G0W0 levels, in PySCF (5 atoms): 7 s on 4 vCPUs (AMD EPYC)."]}